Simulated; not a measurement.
{"formula": "ScCoPtIn", "space_group": "F-43m", "property": "Bader charges", "method": {"name": "r²SCAN, with Bader's analysis of the density", "program": "our DFT code", "known_error": "In our tests on over 100 crystals, our DFT code's and VASP's mean charges of an element differed by 0.01 e in the median, and by about 0.3 e at most, in perchlorates, where our DFT code's match a calculation with all the electrons."}, "notes": ["A Bader charge is not an oxidation state: in a salt it's usually smaller, and in an alloy it also counts how the atoms share the space.", "Our own script averages the atoms' charges, and gives any maximum of the density on a bond between two like atoms of a non-metal or metalloid to those atoms.", "Electrons between the atoms, as in an electride, count as an atom's unless the density has a maximum there.", "The values leave out spin–orbit coupling.", "The remaining notes are on the crystal's structure and ground state.", "r²SCAN puts the magnetic metals Cr, Fe and Co too low in energy beside many of their compounds, so one that has been made can seem unstable, most of all where that element is among its competing phases.", "r²SCAN can give a metal moments that are too large, or that the real one lacks, and can choose the wrong order."], "caution": "The crystal's structure or ground state is in some doubt; see the notes after the results.", "values": {"mean_charges_e": {"Sc": 1.6, "Co": -0.27, "Pt": -1.68, "In": 0.35}, "mean_basin_volumes_Å3": {"Sc": 10.1, "Co": 15.3, "Pt": 24.0, "In": 16.9}}, "structure": {"cell": {"a": 6.425}, "sites": [["Sc", "4a", 0, 0, 0], ["Co", "4c", 0.25, 0.25, 0.25], ["Pt", "4d", 0.75, 0.75, 0.75], ["In", "4b", 0.5, 0.5, 0.5]], "relaxed_in": "r²SCAN", "starting_structure": "a calculated one from the Open Quantum Materials Database"}, "ground_state": {"method": "r²SCAN", "program": "our DFT code", "energy_above_hull_meV_per_atom": 66, "magnetic_order": "antiferromagnetic"}, "notes_on_the_results": {"notes": ["The remaining notes are on the crystal's structure and ground state.", "In its magnetic order, a distortion strains the crystal by up to 0.2%, which is averaged out in the structure that is given."]}, "run_times": {"this_property": ["Our DFT code, r²SCAN single point with Bader charges (8 atoms, 640 k-points, spin-polarised): 78 s on 4 vCPUs (Intel Xeon)."]}}